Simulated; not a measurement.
{"formula": "Rb2PuCl5", "space_group": "Pnma", "property": "effective masses", "method": {"name": "r²SCAN+rVV10 without spin–orbit coupling or phonons, as the bare bands' conductivity masses, averaged over each edge's carriers at 300 K", "program": "The DFT code and BoltzTraP2 26.3.1"}, "notes": ["A carrier's mass is the harmonic mean over directions.", "The distance to the next band is the least at one k-point, among the states within 0.1 eV of the edge.", "A density-of-states mass is that of one band with both spins which would hold as many carriers.", "Spin–orbit coupling splits a degenerate valence top, and can make the holes' density-of-states mass lighter.", "The moments are held in their order, which a real crystal may have lost at 300 K. Another order, even of nearly the same energy, can halve or double a heavy mass.", "Values are capped at 50 mₑ. A heavier mass is only rough, and the interpolation's noise can make it far too light.", "In reality an actinide's 5f bands are much changed by spin–orbit coupling and by correlation, which are left out, so the figures for any edge that is made of them are only a rough guide.", "Coordinates of k are in the reciprocal axes of the conventional cell.", "The remaining notes are on the crystal's structure and ground state.", "A partly filled 5f shell has several states in r²SCAN, and a calculation can end in one that is up to 0.1 eV per atom above the lowest, with another gap and another ranking of the magnetic orders.", "r²SCAN puts the filled 5f levels of plutonium too high and the empty ones too low, so the real gap may be much wider than r²SCAN's, as it was by 1.5 to 2 eV in our tests of three dioxides.", "With spin–orbit coupling a gap in r²SCAN+rVV10 is usually too narrow, so it needn't be nearer the real one than the gap without.", "r²SCAN+rVV10 can choose the wrong magnetic order, or give one to a crystal that really has none."], "caution": "Some of these results are doubtful; see the notes after them.", "structure": {"cell": {"a": 12.874, "b": 8.959, "c": 8.035}, "sites": [["Rb", "8d", 0.169, 0.0078, 0.0642], ["Pu", "4c", 0.0035, 0.25, 0.5656], ["Cl", "4c", 0.009, 0.25, 0.9133], ["Cl", "4c", 0.1831, 0.25, 0.3848], ["Cl", "4c", 0.2982, 0.25, 0.8478], ["Cl", "8d", 0.0715, 0.5405, 0.6686]], "relaxed_in": "r²SCAN+rVV10", "starting_structure": "a calculated one from the Materials Project"}, "values": {"electron_mass_mₑ": 8.4, "electron_masses_by_direction_mₑ": {"along b": 2.8, "along c": "over 50", "along a": "over 50"}, "electron_density_of_states_mass_mₑ": 9.0, "effective_density_of_conduction_states_at_300_K_per_cm3": 6.8e+20, "conduction_bottom_at": "zone-boundary point k = (0.5, 0, 0)", "distance_to_the_next_conduction_band_of_its_spin_eV": 0.0, "distance_to_the_conduction_bottom_of_the_other_spin_eV": 1.62, "hole_mass_mₑ": "over 50", "hole_masses_by_direction_mₑ": {"along b": "over 50", "along a": "over 50", "along c": "over 50"}, "hole_density_of_states_mass_mₑ": 24, "effective_density_of_valence_states_at_300_K_per_cm3": 2.9e+21, "valence_top_at": "zone-boundary point k = (0, 0.5, 0)", "distance_to_the_next_valence_band_of_its_spin_eV": 0.0, "distance_to_the_valence_top_of_the_other_spin_eV": 2.1}, "ground_state": {"method": "r²SCAN+rVV10", "program": "dft", "energy_above_hull_meV_per_atom": 0, "magnetic_order": "ferromagnetic", "kind_of_order_is_decided_in_this_method": false}, "notes_on_the_results": {"notes": ["The conduction band comes within 0.02 eV of its bottom at Γ too.", "Electrons, whose edge lies at the zone-boundary point k = (0.5, 0, 0): 2.81 mₑ along b, 2600 along c and over 14000 along a, with a harmonic mean of 8.43. Their band comes within 0.02 eV of that edge at Γ, where the gap counts as direct. Their density-of-states mass, that of one band with both spins which would hold as many carriers as all their valleys do, is 9.04 mₑ. Two bands of one spin meet at the edge, to within 5 meV. The other spin's edge lies about 1.62 eV higher.", "The valence band comes within 0.02 eV of its top at Γ too.", "Holes, whose edge lies at the zone-boundary point k = (0, 0.5, 0): 110 mₑ along b, 700 along a and 770 along c, with a harmonic mean of 250. Their band comes within 0.02 eV of that edge at Γ, where the gap counts as direct. Their density-of-states mass, that of one band with both spins which would hold as many carriers as all their valleys do, is 23.6 mₑ. Two bands of one spin meet at the edge, to within 5 meV. The other spin's edge lies about 2.10 eV lower.", "The gap of these bands, 0.96 eV, is well under HSE06's, 3.48, so their edges may be other states than the real ones, or have other shapes.", "The remaining notes are on the crystal's structure and ground state.", "The ground state's moments on plutonium are the spins alone, without the orbital moments that spin–orbit coupling brings. The real moments on plutonium, and their order, may be quite different, or they may vanish.", "The magnetic order is undecided, since the lowest states are too close to rank with confidence.", "The ground state's band edges weren't searched for again with spin–orbit coupling, so its gap with that may be too wide."], "on_the_method": {"known_error": "We have no test on magnets or on bands as narrow as its electrons' and holes', whose masses depend strongly on the functional, and whose real carriers often hop as small polarons."}}, "run_times": {"this_property": ["r²SCAN+rVV10 single point with band energies, 7 runs (32 atoms, 54 k-points, spin-polarised): from 2.5 min (bands at 2 k-points) to 7.3 min (bands at 120 k-points) on 16 vCPUs, summing to 35 min.", "BoltzTraP2, band interpolation and Boltzmann transport (32 atoms, 20 bands, 100 irreducible k-points): 6 s on 4 vCPUs (Intel Xeon).", "Together these used 9.4 vCPU-hours."]}}